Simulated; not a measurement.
{"formula": "La2Co3IrSi4", "space_group": "P-4m2", "property": "magnetic moments under pressure", "method": {"name": "r²SCAN, from cells of slightly less and more volume with the shape and atoms relaxed, at 0 K", "program": "dft", "known_error": "In our tests of r²SCAN on three strongly magnetic metals, the net moment's fall with pressure was within 12% of the measured one in two of them, but three times too small in YFe₂, and in 29 crystals whose d ln m/d ln V was 1 or more, another meta-GGA found no magnetic order in half, and typically differed by a factor of two in the rest."}, "notes": ["The values leave out spin–orbit coupling.", "The remaining notes are on the crystal's structure and ground state.", "r²SCAN puts the magnetic metals Cr, Fe and Co too low in energy beside many of their compounds, so one that has been made can seem unstable, most of all where that element is among its competing phases.", "r²SCAN can give a metal moments that are too large, or that the real one lacks, and can choose the wrong order."], "caution": "The crystal's structure or ground state is in some doubt; see the notes after the results.", "structure": {"cell": {"a": 4.031, "c": 10.187}, "sites": [["La", "2g", 0, 0.5, 0.2419], ["Co", "1a", 0, 0, 0], ["Co", "1b", 0.5, 0.5, 0], ["Co", "1c", 0.5, 0.5, 0.5], ["Ir", "1d", 0, 0, 0.5], ["Si", "2g", 0, 0.5, 0.6187], ["Si", "2g", 0, 0.5, 0.8926]], "relaxed_in": "r²SCAN", "starting_structure": "a guess, made by putting other elements into another crystal's structure, and relaxing or resizing it with learned potentials"}, "values": {"log_moment_slope_with_log_volume": 2.85, "hydrostatic_bulk_modulus_GPa": 121}, "ground_state": {"method": "r²SCAN", "program": "dft", "energy_above_hull_meV_per_atom": 1, "magnetic_order": "antiferromagnetic", "kind_of_order_is_decided_in_this_method": false}, "notes_on_the_results": {"notes": ["With 2% less and more volume (steps of 0.02 in ln V), and the shape and atoms relaxed, in the same magnetic order, the pressure changes by +2.58 and −2.28 GPa, which is a bulk modulus of 121 GPa. Each 1% of volume changes a by 0.22% and c by 0.56%.", "The integral of the spin density's size, which is 0.20 μB per atom, changes by −5.51% when squeezed and by +5.87% when stretched, so d ln m/d ln V is 2.85.", "The remaining notes are on the crystal's structure and ground state.", "The magnetic order is undecided, since the lowest states are too close to rank with confidence.", "In its magnetic order, a distortion strains the crystal by up to 0.5%, which is averaged out in the structure that is given."]}, "run_times": {"this_property": ["r²SCAN relaxation in a fixed cell, 8 runs (20 atoms, 280 k-points, spin-polarised): from 64 s (2 steps) to 1.8 min (4 steps) on 16 vCPUs (AMD EPYC), summing to 11 min."]}}